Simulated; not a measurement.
{"formula": "VPt7", "space_group": "I4/mmm", "property": "magnetic ground state among collinear orders", "method": {"name": "r²SCAN", "program": "dft", "known_error": "On metals of V to Ni other than oxides and halides in our tests, it told rightly whether a magnet has a net moment or is an antiferromagnet in 82 of 96, made strong magnets' net moments 14% too large on average, and gave moments to 13 of 22 that have no magnetic order. Its competing phases and elements may have used one too. Put on one zero, their energies agreed within 0.13 meV per atom in nine of ten, but about one magnetic run in fifty ended in another state."}, "notes": ["The moments are spins alone, and a site's is that within a sphere whose radius is about 0.4 of its atom's shortest bond.", "A label such as Pt1 counts that element's sites, in the structure's order.", "The values with spin–orbit coupling rest on a further run, with no atom moved and the spins started along c. All the others leave it out.", "The polarisation is averaged over about 0.1 eV.", "Moments that are too large can reverse the polarisation's sign, as they do in iron.", "In our tests r²SCAN made most magnetic metals' net moments too large, a few by over half. A weak moment can be several times too large, and even a large one may not be real."], "caution": "Some of these results are doubtful; see the notes after them.", "structure": {"cell": {"a": 3.908, "c": 15.733}, "sites": [["V", "2a", 0, 0, 0], ["Pt", "2b", 0, 0, 0.5], ["Pt", "4e", 0, 0, 0.2539], ["Pt", "8g", 0, 0.5, 0.1199]], "relaxed_in": "r²SCAN", "starting_structure": "a calculated one from the Alexandria database"}, "values": {"magnetic_order": "ferromagnetic", "kind_of_order_is_decided_in_this_method": true, "net_moment_μB_per_formula_unit": 1.22, "magnetisation_T": 0.12, "site_moments_μB": {"V": 1.41, "Pt1": -0.06, "Pt2": -0.03, "Pt3": -0.05}, "spin_polarisation_at_fermi_level_percent": 32, "with_spin_orbit": {"sizes_of_spin_moments_μB": {"V": 1.4}, "net_spin_moment_μB_per_formula_unit": 1.44}, "without_it_on_the_same_k_points": {"sizes_of_spin_moments_μB": {"V": 1.44}, "net_spin_moment_μB_per_formula_unit": 1.96}, "list_of_orders": [{"order": "parallel spins", "energy_meV_per_magnetic_atom": 0}, {"order": "spins opposed in none of the V–V pairs at 3.91 Å and half at 8.34 Å", "energy_meV_per_magnetic_atom": 21}, {"order": "spins opposed in all of the V–V pairs at 3.91 Å and half at 8.34 Å", "energy_meV_per_magnetic_atom": 22}, {"order": "spins opposed in none of the V–V pairs at 3.91 Å and all at 8.34 Å", "energy_meV_per_magnetic_atom": 31}]}, "ground_state": {"method": "r²SCAN", "program": "dft", "energy_above_hull_meV_per_atom": 21}, "notes_on_the_results": {"notes": ["By their coarse meshes of k-points, the list's energies can be several meV off.", "This is the lowest state found from six collinear starts. The list's distances and energies, per V, are from rougher runs with fewer k-points, on the structure relaxed from parallel spins. With the full k-points, and relaxed only where that promised a gain, the best other state lies 20 meV per V higher. The list leaves out further states, from +75 up."]}}